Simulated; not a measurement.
{"formula": "Ba3P14", "space_group": "P2_1/c", "property": "effective masses", "method": {"name": "r²SCAN without spin–orbit coupling or phonons, as the bare bands' conductivity masses, averaged over each edge's carriers at 300 K", "program": "The DFT code and BoltzTraP2 26.3.1", "known_error": "In our tests against HSE06 with spin–orbit coupling, r²SCAN's mean masses were 8% off for the electrons of 12 semiconductors and 13% off for the holes of nine, which were mostly too light."}, "notes": ["A carrier's mass is the harmonic mean over directions.", "The distance to the next band is the least at one k-point, among the states within 0.1 eV of the edge.", "Coordinates of k are in the reciprocal axes of the conventional cell.", "The remaining notes are on the crystal's structure and ground state.", "The gap in r²SCAN is typically 20 to 30% too narrow, by our tests."], "values": {"electron_mass_mₑ": 0.93, "electron_masses_by_direction_mₑ": {"at 17° from the normal to the bc plane": 0.65, "at 17° from c": 0.96, "along b": 1.5}, "electron_density_of_states_mass_mₑ": 1.6, "effective_density_of_conduction_states_at_300_K_per_cm3": 5e+19, "conduction_bottom_at": "near k = (0, 0, 0.33)", "distance_to_the_next_conduction_band_eV": 0.0, "hole_mass_mₑ": 2.2, "hole_masses_by_direction_mₑ": {"at 10° from the normal to the bc plane": 1.4, "at 10° from c": 2.4, "along b": 4.3}, "hole_density_of_states_mass_mₑ": 3.3, "effective_density_of_valence_states_at_300_K_per_cm3": 1.5e+20, "valence_top_at": "near k = (0.5, 0, −0.33)", "distance_to_the_next_valence_band_eV": 0.0}, "structure": {"cell": {"a": 6.563, "b": 13.136, "c": 12.097, "beta": 122.28}, "sites": [["Ba", "2a", 0, 0, 0], ["Ba", "4e", 0.1783, 0.1518, 0.3841], ["P", "4e", 0.0534, 0.1512, 0.6494], ["P", "4e", 0.263, 0.2247, 0.1431], ["P", "4e", 0.2807, 0.011, 0.686], ["P", "4e", 0.296, 0.0864, 0.8557], ["P", "4e", 0.3732, 0.7141, 0.7258], ["P", "4e", 0.3884, 0.6815, 0.5525], ["P", "4e", 0.4083, 0.5632, 0.8142]], "relaxed_in": "r²SCAN", "starting_structure": "a measured one from the Crystallography Open Database"}, "ground_state": {"method": "r²SCAN", "program": "dft", "energy_above_hull_meV_per_atom": 0, "magnetic_order": "none"}, "run_times": {"this_property": ["r²SCAN single point with band energies, 7 runs (34 atoms, 12 k-points): from 7 s (bands at 2 k-points) to 1.8 min (bands at 320 k-points) on 16 vCPUs (AMD EPYC), summing to 6.1 min.", "BoltzTraP2, band interpolation and Boltzmann transport (34 atoms, 13 bands, 676 irreducible k-points): 13 s on 4 vCPUs (AMD EPYC).", "Together these used 98 vCPU-minutes."]}}